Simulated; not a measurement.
{"formula": "Cs2SbCl4F2", "space_group": "P-1", "property": "magnetic ground state among collinear orders", "method": {"name": "r²SCAN+rVV10", "program": "dft", "known_error": "On insulators without a U in our tests, it told rightly whether a magnet has a net moment or is an antiferromagnet in 124 of 135, missed measured ordered moments by 0.4 μB on average, and gave an order to 9 of 22 that really have none. Its competing phases and elements may have used any of our builds. Put on one zero, their energies agreed within 0.13 meV per atom in nine of ten, but about one magnetic run in fifty ended in another state."}, "notes": ["The moments are spins alone, and a site's is that within a sphere whose radius is about 0.4 of its atom's shortest bond.", "A label such as Cl1 counts that element's sites, in the structure's order.", "The values leave out spin–orbit coupling."], "caution": "Some of these results are doubtful; see the notes after them.", "structure": {"cell": {"a": 5.928, "b": 6.905, "c": 6.98, "alpha": 62.17, "beta": 81.74, "gamma": 78.93}, "sites": [["Cs", "2i", 0.3263, 0.3391, 0.3137], ["Sb", "1a", 0, 0, 0], ["Cl", "2i", 0.1832, 0.8447, 0.3573], ["Cl", "2i", 0.2151, 0.329, 0.8358], ["F", "2i", 0.2571, 0.8212, 0.8982]], "relaxed_in": "r²SCAN+rVV10", "starting_structure": "a calculated one from the Alexandria database"}, "values": {"magnetic_order": "antiferromagnetic", "kind_of_order_is_decided_in_this_method": true, "net_moment_μB_per_formula_unit": 0.0, "site_moments_μB": {"Sb": [0.12, -0.12], "Cl1": [0.1, -0.1], "Cl2": [0.1, -0.1], "F": [0.08, -0.08]}, "list_of_orders": [{"order": "the ground state's order", "energy_meV_per_magnetic_atom": -3.7}, {"order": "parallel spins", "energy_meV_per_magnetic_atom": 0}, {"order": "no moments", "energy_meV_per_magnetic_atom": 5.9}]}, "ground_state": {"method": "r²SCAN+rVV10", "program": "dft", "energy_above_hull_meV_per_atom": 81}, "notes_on_the_results": {"notes": ["By their coarse meshes of k-points, the list's energies can be several meV off.", "The crystal's relaxation began in space group C2/m with 9 atoms in the primitive cell, and didn't keep that symmetry.", "Spins are parallel out to 3.51 Å, and opposed in all of the Cl1–Cl2 pairs at 3.56 Å and in all of the Cl2–F pairs at 3.60 Å.", "This is the lowest state found from seven collinear starts. The list's distances and energies, per Sb or Cl or F atom, are from rougher runs with fewer k-points, on the structure relaxed from parallel spins. With the two compared states relaxed and with the full k-points, this state lies 5.0 meV per Sb or Cl or F atom below parallel spins. In the list, the states at 0 and +5.9 are metals.", "In r²SCAN+rVV10, a gap as narrow as this crystal's is often half the real one, or less.", "By the formula's charges, its Sb has a partly filled s shell, so in the real crystal those ions may split into two valences, and have no moments. In our tests the lowest forms of BaBiO₃, SrBiO₃ and BiO₂ had two Bi sites and no moments."]}}